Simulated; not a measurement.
{"formula": "YCrIrO6", "space_group": "P-31c", "property": "lattice thermal conductivity", "of": {"temperature_K": 600}, "method": {"name": "the phonons' Boltzmann equation with three-phonon, four-phonon and isotope scattering but none by spins, and wave-like tunnelling between branches, on forces from r²SCAN+U", "program": "The DFT code, phono3py 4.13 and FourPhonon 1.3, with our own scripts for the force constants", "known_error": "In our test of r²SCAN near 300 K on 44 crystals that are bonded in three dimensions, it lay typically 13% above single crystals' measured values and 50% above polycrystals', and one in ten was off by a factor of 2. None of those was a metal or a magnet, or held hydrogen."}, "notes": ["The crystal is taken as perfectly ordered, and any mixing of its elements on one kind of site, as in a solid solution, would usually lower the conductivity, and greatly if their masses differ widely.", "The conductivity is a mean over directions, for the perfect lattice as it is at 0 K, whether or not that survives to this temperature.", "The force constants were fitted to the forces in 78 randomly displaced supercells, with Born charges found by perturbation theory with PBEsol+U, on the crystal as relaxed in that, with a U of 2.8 eV on Cr and 2.5 eV on Ir.", "The forces are those of the antiferromagnetic state that was calculated, at 0 K. Heat that the spins carry is left out, and so is their scattering of phonons. That scattering would lower the lattice's part, above all where the spins are disordered. In our test at 300 K, MnF₂, MnO and MnTe, and NiO and Fe₂O₃ with a U, came out at 0.7 to 1.4 times their measured conductivities, but Cr₂O₃ at 3.4 times.", "The strongest bonds set the cubic forces' share, which says little of a loosely held atom.", "The carriers' medians are weighted by the heat that each mode carries, and that of the free path needn't be the product of the other two. These medians follow whichever modes still carry the heat, so more scattering can raise them.", "Branches are counted from the lowest at each wavevector.", "The phonons' mesh has 405 wavevectors, and a listed mode's share of the heat is that of all its equivalent wavevectors together. The modes nearest Γ also stand for the longer waves that the mesh misses, so their shares, and those of the lowest frequencies, depend on the mesh.", "Tunnelling between branches is in the conductivity, and is left out of the shares of the heat and of the medians.", "The heat capacity and the diffusivity too are the vibrations' alone.", "Wavevectors q are in the reciprocal axes of the conventional cell.", "The values leave out spin–orbit coupling.", "The remaining notes are on the crystal's structure and ground state.", "The magnetic orders were compared without spin–orbit coupling, which is strong on Ir, and can change which is lowest.", "r²SCAN+U can choose the wrong magnetic order, or give one to a crystal that really has none."], "caution": "The crystal's structure or ground state is in some doubt; see the notes after the results.", "structure": {"cell": {"a": 5.083, "c": 9.688}, "sites": [["Y", "2b", 0, 0, 0], ["Cr", "2c", "1/3", "2/3", 0.25], ["Ir", "2d", "2/3", "1/3", 0.25], ["O", "12i", 0.0027, 0.3631, 0.6405]], "relaxed_in": "r²SCAN+U (U = 1 eV on Cr)", "starting_structure": "a calculated one from the Open Quantum Materials Database"}, "values": {"conductivity_W_per_m_K": 3.8, "conductivity_by_axis_W_per_m_K": {"a": 4.1, "b": 4.1, "c": 3.3}, "isotopically_pure_conductivity_W_per_m_K": 3.8, "conductivity_in_100_nm_grains_W_per_m_K": 3.0, "conductivity_by_axis_within_one_100_nm_grain_W_per_m_K": {"a": 3.2, "b": 3.2, "c": 2.6}, "frequency_below_which_heat_is_carried_in_100_nm_grains_cm-1": {"50%": 75, "90%": 198}, "percent_of_heat_by_the_lowest_three_branches_in_100_nm_grains": 59, "lattice_thermal_diffusivity_mm2_per_s": 1.2, "isochoric_heat_capacity_MJ_per_m3_K": 3.18, "heat_carriers": {"median_free_path_nm": 16, "median_speed_km_per_s": 2.7, "median_lifetime_ps": 5.6, "percent_of_heat_capacity_that_carries_half_the_heat": 0.94}, "frequency_below_which_heat_is_carried_cm-1": {"50%": 66, "90%": 170}, "percent_of_heat_by_frequency_cm-1": {"0 to 25": 5, "25 to 50": 22, "50 to 75": 33, "75 to 100": 16, "100 to 125": 8, "125 to 150": 4, "150 to 175": 2, "175 to 200": 2, "200 to 225": 1, "225 to 250": 2, "over 250": 4}, "percent_of_heat_by_branch": {"1": 24, "2": 18, "3": 25, "4": 7, "5": 6, "6": 5, "7 to 54": 15}, "modes_that_carry_the_most_heat": [{"branch": 3, "at": "q = (1/9, 0, 0)", "equivalent_wavevectors": 6, "frequency_cm-1": 54, "speed_km_per_s": 6.2, "lifetime_ps": 15, "percent_of_heat": 8.9}, {"branch": 1, "at": "q = (1/9, 0, 1/5)", "equivalent_wavevectors": 12, "frequency_cm-1": 30, "speed_km_per_s": 2.8, "lifetime_ps": 29, "percent_of_heat": 5.9}, {"branch": 3, "at": "q = (1/9, 0, 1/5)", "equivalent_wavevectors": 12, "frequency_cm-1": 66, "speed_km_per_s": 5.6, "lifetime_ps": 6.7, "percent_of_heat": 5.2}, {"branch": 2, "at": "q = (1/9, 0, 1/5)", "equivalent_wavevectors": 12, "frequency_cm-1": 35, "speed_km_per_s": 3.4, "lifetime_ps": 13, "percent_of_heat": 3.7}, {"branch": 1, "at": "q = (1/9, 0, 0)", "equivalent_wavevectors": 6, "frequency_cm-1": 24, "speed_km_per_s": 2.7, "lifetime_ps": 32, "percent_of_heat": 3.7}, {"branch": 3, "at": "q = (0, 0, 1/5)", "equivalent_wavevectors": 2, "frequency_cm-1": 36, "speed_km_per_s": 5.0, "lifetime_ps": 29, "percent_of_heat": 3.3}, {"branch": 2, "at": "q = (1/9, 0, 0)", "equivalent_wavevectors": 6, "frequency_cm-1": 31, "speed_km_per_s": 3.6, "lifetime_ps": 12, "percent_of_heat": 2.4}, {"branch": 1, "at": "q = (1/9, 0, 2/5)", "equivalent_wavevectors": 12, "frequency_cm-1": 43, "speed_km_per_s": 2.5, "lifetime_ps": 14, "percent_of_heat": 1.8}], "heat_capacity_weighted_anharmonic_linewidth_percent_of_frequency": 2.6, "cubic_forces_at_classical_thermal_displacements_percent_of_harmonic": 22, "four_phonon_percent_of_heat_carrying_phonons_scattering": 7, "tunnelling_percent_of_conductivity": 9}, "ground_state": {"method": "r²SCAN+U", "program": "dft", "energy_above_hull_meV_per_atom": 46, "magnetic_order": "antiferromagnetic"}, "notes_on_the_results": {"notes": ["The conductivity would be 7% higher without four-phonon scattering, and 1% higher in the relaxation-time approximation.", "Our own correction for the longest sound waves, which phono3py's mesh samples poorly, gives 13% of the conductivity.", "The grains' walls are taken to scatter every phonon. The conductivity in grains includes 0.35 W/(m K) of tunnelling, which was calculated again with the walls' scattering added to the modes' widths. The values by axis within one grain include tunnelling.", "Tunnelling isn't calculated again for the mean values without four-phonon scattering and with one isotope of each element, but is held at 0.35 W/(m K).", "By the fitted force constants, the lowest optical mode at Γ is 91 cm⁻¹, moving the atoms mostly perpendicular to c, with 62% of its kinetic energy on Ir, 24% on O and 14% on Cr; and the lowest mode of the waves that double the cell, at M, is 56 cm⁻¹, with 44% of its kinetic energy on Y, 35% on Ir and 12% on O. A mode can be low because its atoms are heavy, so these shares needn't show which atom is held most loosely.", "A separate calculation of its harmonic spectrum, by frozen waves, found no imaginary mode at its own wavevectors.", "The remaining notes are on the crystal's structure and ground state.", "The crystal has moments on Ir, which has no U, and in our tests on such compounds the gap in r²SCAN+U was typically a third of HSE06's."]}, "run_times": {"this_property": ["Drawing of randomly displaced supercells: 2 s on 4 vCPUs (Intel Xeon).", "r²SCAN+U single point, 82 runs (spin-polarised): from 13 s (54 atoms, 2×2×2 k-mesh) to 82 s (90 atoms, 18 k-points) on 16 vCPUs, summing to 46 min.", "PBEsol+U single point, 13 runs (18 atoms, spin-polarised): from 7 s to 32 s (both of those: 48 k-points) on 4 vCPUs (AMD EPYC), summing to 4.0 min.", "PBEsol+U search for the lowest filling of the orbitals, 2 runs (18 atoms, spin-polarised, light settings): 9 s (12 k-points) and 9 s (18 k-points) on 4 vCPUs (AMD EPYC).", "PBEsol+U relaxation (18 atoms, 108 k-points, spin-polarised, 5 steps): 12 s on 16 vCPUs (AMD EPYC).", "PBEsol+U single point with band energies, 3 runs (18 atoms, 256 k-points, spin-polarised): from 14 s (bands at 20 k-points) to 18 s (bands at 73 k-points) on 16 vCPUs (AMD EPYC), summing to 46 s.", "PBEsol+U DFPT permittivity and Born charges with their ground state (18 atoms, 256 k-points, further k-points of its own for the field's response, spin-polarised): 62 s on 16 vCPUs (AMD EPYC).", "phono3py and FourPhonon, phonon Boltzmann transport with three-phonon scattering and randomly sampled four-phonon processes, after a fit of force constants to given forces (18 atoms, 405 three-phonon q-points): 3.3 min on 16 vCPUs (AMD EPYC).", "Together these used 14 vCPU-hours."]}}